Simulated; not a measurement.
{"formula": "Mn4Pd5Pt4", "space_group": "I4/m", "property": "magnetic ground state among collinear orders", "method": {"name": "r²SCAN", "program": "dft", "known_error": "On metals of V to Ni other than oxides and halides in our tests, it told rightly whether a magnet has a net moment or is an antiferromagnet in 82 of 96, made strong magnets' net moments 14% too large on average, and gave moments to 13 of 22 that have no magnetic order. Its competing phases and elements may have used any of our builds. Put on one zero, their energies agreed within 0.13 meV per atom in nine of ten, but about one magnetic run in fifty ended in another state."}, "notes": ["The moments are spins alone, and a site's is that within a sphere whose radius is about 0.4 of its atom's shortest bond.", "A label such as Pd1 counts that element's sites, in the structure's order.", "The values with spin–orbit coupling rest on a further run, with no atom moved and the spins started along c. All the others leave it out.", "Plain r²SCAN's moments in the antiferromagnetic metals that we tested were about right where the measured ones are large, but 1 to 2 μB too high where those are about 2 μB or less. Plain r²SCAN also gives moments, small or large, to many metals that have no magnetic order."], "caution": "Some of these results are doubtful; see the notes after them.", "structure": {"cell": {"a": 9.899, "c": 3.944}, "sites": [["Mn", "8h", 0.1464, 0.2302, 0], ["Pd", "2a", 0, 0, 0], ["Pd", "8h", 0.3085, 0.4534, 0], ["Pt", "8h", 0.0836, 0.6178, 0]], "relaxed_in": "r²SCAN", "starting_structure": "a calculated one from the Alexandria database"}, "values": {"magnetic_order": "antiferromagnetic", "kind_of_order_is_decided_in_this_method": true, "net_moment_μB_per_formula_unit": 0.0, "site_moments_μB": {"Mn": [4.09, -4.09], "Pd1": [0.1, -0.1], "Pd2": [0.05, -0.05]}, "with_spin_orbit": {"sizes_of_spin_moments_μB": {"Mn": 4.08}}, "without_it_on_the_same_k_points": {"sizes_of_spin_moments_μB": {"Mn": 4.09}}, "list_of_orders": [{"order": "the ground state's order (spins opposed in all of the Mn–Mn pairs at 2.94 Å and none at 3.78 Å)", "energy_meV_per_magnetic_atom": -81}, {"order": "spins opposed in all of the Mn–Mn pairs at 2.94 Å and half at 3.78 Å", "energy_meV_per_magnetic_atom": -57}, {"order": "spins opposed in none of the Mn–Mn pairs at 2.94 Å and half at 3.78 Å", "energy_meV_per_magnetic_atom": -36}, {"order": "spins opposed in half of the Mn–Mn pairs at 2.94 Å and half at 3.78 Å", "energy_meV_per_magnetic_atom": -35}, {"order": "parallel spins", "energy_meV_per_magnetic_atom": 0}]}, "ground_state": {"method": "r²SCAN", "program": "dft", "energy_above_hull_meV_per_atom": 29}, "notes_on_the_results": {"notes": ["By their coarse meshes of k-points, the list's energies can be several meV off.", "Spins are opposed in all of the Mn–Mn pairs at 2.87 Å and in none at 3.82 Å. The spins form alternating (001) layers, 2.0 Å apart.", "This is the lowest state found from nine collinear starts. The list's distances and energies, per Mn, are from rougher runs with fewer k-points, on the structure relaxed from parallel spins. With the two compared states relaxed and with the full k-points, this state lies 86 meV per Mn below parallel spins. The list leaves out further states, from −34 up."]}}